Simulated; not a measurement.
{"formula": "BaUSi2O8", "space_group": "Cmcm", "property": "spin–orbit splittings at the band edges", "method": {"name": "r²SCAN with spin–orbit coupling", "program": "dft", "known_error": "In our tests on 11 semiconductors with no atom heavier than tellurium, r²SCAN's split-off energies were typically 5% under the measured ones (in Carrier and Wei, arXiv:cond-mat/0403409), while its gaps are usually too narrow, and its spin splittings have had only one test against measurement (Sakano et al., arXiv:1205.3005)."}, "notes": ["The bands, and so the gap, were made self-consistent with spin–orbit coupling, with no atom moved.", "The crystal has an inversion, which with time reversal keeps every level twofold, so no band's spins are split.", "Coordinates of k are in the reciprocal axes of the conventional cell.", "The remaining notes are on the crystal's structure and ground state.", "Where empty 5f levels set the gap, that in r²SCAN can be far narrower than a hybrid functional's, and we haven't tested it against measurement.", "With spin–orbit coupling a gap in r²SCAN is usually too narrow, so it needn't be nearer the real one than the gap without."], "structure": {"cell": {"a": 5.693, "b": 16.42, "c": 7.656}, "sites": [["Ba", "4c", 0, 0.2901, 0.25], ["U", "4c", 0, 0.6216, 0.25], ["Si", "8f", 0, 0.0957, 0.5409], ["O", "4a", 0, 0, 0], ["O", "4c", 0, 0.5115, 0.25], ["O", "4c", 0, 0.733, 0.25], ["O", "4c", 0, 0.8935, 0.25], ["O", "16h", 0.2307, 0.1405, 0.0365]], "relaxed_in": "r²SCAN", "starting_structure": "a calculated one from the Materials Project"}, "values": {"r²SCAN_gap_without_the_coupling_eV": 2.73, "r²SCAN_gap_with_the_coupling_eV": 2.48, "valence_top_at": "zone-boundary point k = (0.5, 0.5, 0)", "conduction_bottom_at": "Γ", "valence_spin_splitting_meV": 0, "valence_spin_splitting_coefficient_α_eV_Å": 0, "conduction_spin_splitting_meV": 0, "conduction_spin_splitting_coefficient_α_eV_Å": 0}, "ground_state": {"method": "r²SCAN", "program": "dft", "energy_above_hull_meV_per_atom": 6, "magnetic_order": "none"}, "notes_on_the_results": {"notes": ["Without the coupling, the valence edge at the zone-boundary point k = (0.5, 0.5, 0) has three levels within 201 meV. With it, the second pair of levels there lies 133 meV lower than the first, and the third 308 meV lower. The closest fit to one threefold level has a split-off energy of 201 meV. That doesn't count as a value, since without the coupling another level lies only 139 meV beyond them, and may be among those pairs.", "Without the coupling, the conduction edge isn't a threefold level that lies clear of the other bands, so it gets no split-off energy."]}, "run_times": {"this_property": ["r²SCAN+SOC single point with band energies (24 atoms, 24 k-points, with a search for the band edges over many further k-points): 5.8 min on 16 vCPUs (AMD EPYC)."]}}